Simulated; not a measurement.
{"formula": "Cs2CrF6", "space_group": "Fm-3m", "property": "band gap", "method": {"name": "HSE06, without phonons or spin–orbit coupling", "program": "dft", "known_error": "In our tests on 44 magnetic insulators of 3d metals, HSE06 missed the measured gap, mostly an edge of absorption, by 0.7 eV on average, and was usually too wide."}, "notes": ["The least direct gap is taken within one spin.", "Excitations within a partly filled d shell can absorb light far below this gap.", "The remaining notes are on the crystal's structure and ground state.", "r²SCAN+U can choose the wrong magnetic order, or give one to a crystal that really has none."], "caution": "The crystal's structure or ground state is in some doubt; see the notes after the results.", "structure": {"cell": {"a": 8.959}, "sites": [["Cs", "8c", 0.25, 0.25, 0.25], ["Cr", "4a", 0, 0, 0], ["F", "24e", 0.2044, 0, 0]], "relaxed_in": "r²SCAN+U (U = 1 eV on Cr)", "starting_structure": "a calculated one from the Materials Project"}, "values": {"band_gap_eV": 3.28, "gap_type": "indirect", "valence_top_at": "Γ", "conduction_bottom_at": "L", "least_direct_gap_eV": 3.33, "least_direct_gap_at": "Γ", "sizes_of_the_largest_moments_within_atomic_spheres_μB": {"Cr": 1.64}}, "ground_state": {"method": "r²SCAN+U", "program": "dft", "energy_above_hull_meV_per_atom": 0, "band_gap_eV": 1.23, "magnetic_order": "ferromagnetic", "kind_of_order_is_decided_in_this_method": false}, "notes_on_the_results": {"notes": ["Both edges belong to the majority spin.", "The remaining notes are on the crystal's structure and ground state.", "The magnetic order is undecided, since the lowest states are too close to rank with confidence."]}, "run_times": {"this_property": ["HSE06 single point with band energies (9 atoms, 50 k-points, bands at 2 k-points, spin-polarised): 24 s on 16 vCPUs (AMD EPYC)."]}}